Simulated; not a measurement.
{"property": "hyperfine couplings of a paramagnetic defect, as ESR and ENDOR would see them", "host": "wurtzite GaN", "formula": "GaN", "defect": "Fe on a site of Ga next to Mg on a site of Ga", "symbol": "Fe_Ga–Mg_Ga", "charge": -1, "spin_S": "5/2", "method": "Every coupling is calculated by DFT, and not measured, in the plane-wave PAW program VASP 6.6.1 (a patched build), with the tensors as in Szász, Hornos, Marsman and Gali (Phys. Rev. B 88, 075202). Each is under its method's name: the screened hybrid HSE06; DD-PBE0, an unscreened hybrid with a share of 1/ε∞ = 0.184 of exact exchange (with ε∞ from r²SCAN in our DFT code); the meta-GGA r²SCAN; or the GGA PBEsol. With less exact exchange a trapped carrier tends to spread further. The cell has 156 sites, on r²SCAN's lattice from our DFT code, with the Γ point alone, a cutoff of 405 eV and the PAW files Fe_pv, Ga_d_GW, Mg_pv and N. The starting structure and the spin came from an earlier search over sites, shapes and spins, in r²SCAN and HSE06 in our DFT code. HSE06 relaxed it at that spin, aiming at forces under 0.05 eV/Å. Each method was then made self-consistent at that one structure and spin, from HSE06's orbitals. To show the one k-point's error, which is probably smaller in the hybrids, PBEsol was also run on a 2×2×2 Monkhorst–Pack mesh. The contact term includes VASP's perturbative term for the core's polarisation at Fe and N, which VASP finds with a GGA's potential in every method. It leaves out the frozen core's polarisation at Ga and Mg. No zero-field splitting is given, since this method can't give one for spins on heavier atoms or on separate anions. The calculation is scalar-relativistic, with no spin–orbit coupling, and so has no g shift and no orbital term. It has no vibrations either. Nuclear spins, moments and abundances are from EasySpin's table, after Stone (IAEA INDC(NDS)-0658 and 0650).", "lab_check": "For transition-metal guests' own nuclei, the method missed its check against 28 measured couplings: HSE06's median error in a coupling's size was 39%, with 8 within 30%. DD-PBE0's was 39%, r²SCAN's 51% and PBEsol's 48%. Even the 16 d³ and d⁵ ions of V to Fe, which have little orbital moment, were all too small in size in HSE06, by 30 to 57%. The 5 d⁷ and d⁸ ions of Co, Ni and Cu, whose orbital term is left out, were all too large, by 15 to 216%. For nuclei other than transition-metal guests' own, the method passed its check against 73 measured couplings of 45 centres: HSE06's median error in a coupling's size was 7%, with 65 within 30%. DD-PBE0's was 7%, r²SCAN's 10% and PBEsol's 19%. HSE06's median error in 16 measured quadrupole couplings' sizes was 8%, and 58 of 71 centres had the point group of their source's model. Signs weren't checked, and many of the measured values were read from abstracts or from others' tables. Another 8 measured centres have no finished calculation.", "known_error": "In tests in HSE06 on a few centres, the largest coupling of the atom with the most spin changed by up to 7% in a cell twice as large (5 centres, in SiC, AlN, Si₃N₄ and HfO₂), by up to 3% with a higher cutoff and finer grids (9 centres), and by under 1% when relaxed further (10). In the first two of those tests, weaker couplings changed by up to 11% and 6%. All of those were at the Γ point. For five more centres in smaller cells of InGaZnO₄, In₂O₃ and ZnO, three of them at a mean-value point, the higher cutoff and finer grids changed none by over 4%. In narrower gaps the spin reaches further, and the errors are larger: for Se⁺ in Si, in PBEsol, 512 sites on a mesh changed the nearest Si's coupling by about 20%, and a weaker one by over a factor of two. Each PAW file was tested on a few small radicals or free ions, against all-electron X2C in PySCF in the same functional, with the coupling's operator by our own code. Each isotope below has VASP's error in a for the worst test with s-like spin, and for the worst with pure p or d spin, whose a comes from polarisation alone, where there was such a test. Those errors are percentages of the all-electron HSE06 value, and a positive one lies on the side away from zero. With p or d spin, much of r²SCAN's and PBEsol's difference from HSE06 in a is this error in the core's treatment, so b and the atoms' spins compare the functionals more fairly. The field gradients weren't tested in that way. Quadrupole couplings of B, Zn, Ga, Ge and In may be somewhat off. Searching 61 defects again, with three times the random moves, found a lower state at 7 of their 183 stable charges (4%).", "definitions": "Couplings are for H = S·A·I, with the state's whole spin S, and include the sign of the isotope's magnetic moment. The isotropic part a is the contact term. The axial part b is half of the dipolar principal value of largest size, so an axial tensor has a + 2b along its axis and a − b across it. At g = 2, 28.0 MHz splits a line by 1 mT. Vzz is the electric field gradient's principal value of largest size, and η is |Vxx − Vyy|/|Vzz|. In the methods other than HSE06, b and Vzz are from the principal values whose axes lie nearest to HSE06's. An atom's spin is the net spin, in electrons, of all the space that is nearer to it than to any other atom, so a vacancy's is shared among its neighbours. The parts by angular momentum are those within its PAW sphere, which misses much of a diffuse orbital and can take in some of a neighbour's. Places are in Å from the defect's middle. They and the axes are in the Cartesian frame of the primitive cell below. A small v is a vacancy.", "notes": ["Spin lies in the d shell of Fe. Except in high-spin d⁵ and octahedral d³, the missing orbital term can change its couplings by up to a factor of three, or even their sign."], "structure_in_HSE06": {"in_words": "One Fe lies on a 4-fold site of Ga, with 4 N at 1.92 to 1.98 Å. One Mg lies on a 4-fold site of Ga, with 4 N at 2.03 to 2.05 Å. Those two atoms are 3.16 Å apart.", "atoms_as_element_x_y_z_spin": ["Fe -0.80 0.46 -1.28 4.12", "Mg 0.80 -0.46 1.28 0.01", "N -0.88 0.51 0.63 0.21", "N -0.79 2.33 -1.94 0.15", "N -2.41 -0.48 -1.94 0.15", "N 0.82 -0.47 -1.92 0.15", "N 0.80 -2.39 0.64 0.00", "N 2.47 0.50 0.64 0.00", "N 0.80 -0.46 3.33 0.00"]}, "spin_on_all_atoms_by_element": {"HSE06": {"Fe": 4.12, "Ga": 0.1, "Mg": 0.01, "N": 0.77}, "DD-PBE0": {"Fe": 4.05, "Ga": 0.12, "Mg": 0.01, "N": 0.82}, "r²SCAN": {"Fe": 3.98, "Ga": 0.12, "Mg": 0.01, "N": 0.89}, "PBEsol": {"Fe": 3.81, "Ga": 0.17, "Mg": 0.01, "N": 1.0}, "PBEsol on the mesh": {"Fe": 3.81, "Ga": 0.18, "Mg": 0.01, "N": 0.99}}, "isotopes": {"⁵⁷Fe": {"I": "1/2", "γ/2π_MHz/T": 1.379, "natural_abundance_percent": 2.119, "tests_on_radicals": {"with pure d spin": {"all_electron_a_in_HSE06_MHz": -40.0, "VASP's_error_percent": {"HSE06": -3, "r²SCAN": 23, "PBEsol": 2}}}}, "²⁵Mg": {"I": "5/2", "γ/2π_MHz/T": -2.608, "Q_barn": 0.199, "natural_abundance_percent": 10.0, "tests_on_radicals": {"with s-like spin": {"all_electron_a_in_HSE06_MHz": -177, "VASP's_error_percent": {"HSE06": 0, "r²SCAN": -6, "PBEsol": 0}}, "VASP's_error_in_b_in_HSE06_percent": 1}}, "⁶⁹Ga": {"I": "3/2", "γ/2π_MHz/T": 10.248, "Q_barn": 0.171, "natural_abundance_percent": 60.108, "tests_on_radicals": {"with s-like spin": {"all_electron_a_in_HSE06_MHz": 1783, "VASP's_error_percent": {"HSE06": -1, "r²SCAN": -3, "PBEsol": 0}}, "with pure p spin": {"all_electron_a_in_HSE06_MHz": -310, "VASP's_error_percent": {"HSE06": 22, "r²SCAN": 31, "PBEsol": 5}}, "VASP's_error_in_b_in_HSE06_percent": -2}}, "¹⁴N": {"I": "1", "γ/2π_MHz/T": 3.078, "Q_barn": 0.02044, "natural_abundance_percent": 99.632, "tests_on_radicals": {"with s-like spin": {"all_electron_a_in_HSE06_MHz": 127, "VASP's_error_percent": {"HSE06": 2, "r²SCAN": 13, "PBEsol": 5}}, "with pure p spin": {"all_electron_a_in_HSE06_MHz": 26.2, "VASP's_error_percent": {"HSE06": 6, "r²SCAN": 67, "PBEsol": 22}}, "VASP's_error_in_b_in_HSE06_percent": 3}}}, "about_the_shells": "No symmetry was imposed on the runs. The approximate point group has those of the crystal's operations that keep the nearby atoms within 0.07 Å (0.2 Å in a flexible network, if its bonds match), and the main spins and their couplings within 15%, in HSE06 or on a mesh if one was run. Spins and tensors are averaged over it, since the supercell and its k-point often have less symmetry than the defect. Where they split like nuclei by more than that, the group found is too low. A shell is the nuclei of one element that lie about as far from the defect's middle and whose principal values match within about 5% of the largest, by symmetry or by chance. Its values are their mean, and its place, neighbours and axis are those of one of them. Only the defect's own atoms, those with the most spin and the most strongly coupled are given, and none that lies nearly as close to the defect's image in the next cell. The values are for one frozen structure, whose spin can be gathered on fewer atoms than ESR finds. A real centre that hops or tunnels between like distortions shows their average, and one on another of the host's sites may differ.", "approximate_point_group": "Cs", "shells": [{"nucleus": "⁵⁷Fe", "count": 1, "role": "the defect's own and the one with the most spin in HSE06", "place_Å": "-0.80 0.46 -1.28", "neighbours": "4 N at 1.92 to 1.98 Å", "spin_on_each_atom": {"HSE06": 4.12, "DD-PBE0": 4.052, "r²SCAN": 3.978, "PBEsol": 3.81, "PBEsol on the mesh": 3.81}, "spin_in_its_sphere_in_HSE06": {"s": 0.017, "p": 0.09, "d": 3.922}, "isotropic_a_MHz": {"HSE06": -15.3, "DD-PBE0": -14.5, "r²SCAN": -10.8, "PBEsol": -11.2, "PBEsol on the mesh": -11.2}, "core's_part_of_a_in_HSE06_MHz": -27.2, "axial_b_MHz": {"HSE06": -0.14, "DD-PBE0": -0.15, "r²SCAN": -0.15, "PBEsol": -0.17, "PBEsol on the mesh": -0.17}, "principal_values_in_HSE06_MHz": [-15.6, -15.2, -15.1], "axis_of_b_in_HSE06": "0.83 -0.48 -0.29"}, {"nucleus": "²⁵Mg", "count": 1, "role": "the defect's own", "place_Å": "0.80 -0.46 1.28", "from_the_nearest_atom_with_the_most_spin_Å": 3.16, "neighbours": "4 N at 2.03 to 2.05 Å", "spin_on_each_atom": {"HSE06": 0.008, "DD-PBE0": 0.009, "r²SCAN": 0.01, "PBEsol": 0.013, "PBEsol on the mesh": 0.013}, "spin_in_its_sphere_in_HSE06": {"s": 0.001, "p": 0.002, "d": 0.001}, "isotropic_a_MHz": {"HSE06": -0.34, "DD-PBE0": -0.38, "r²SCAN": -0.39, "PBEsol": -0.53, "PBEsol on the mesh": -0.55}, "axial_b_MHz": {"HSE06": -0.16, "DD-PBE0": -0.16, "r²SCAN": -0.16, "PBEsol": -0.17, "PBEsol on the mesh": -0.17}, "principal_values_in_HSE06_MHz": [-0.65, -0.24, -0.13], "axis_of_b_in_HSE06": "0.70 -0.41 0.58", "quadrupole_coupling_eQVzz/h_MHz": {"HSE06": -1.37, "DD-PBE0": -1.39, "r²SCAN": -1.43, "PBEsol": -1.48, "PBEsol on the mesh": -1.48}, "η_in_HSE06": 1.0}, {"nucleus": "⁶⁹Ga", "count": 2, "place_Å": "-0.80 2.29 1.30", "from_the_nearest_atom_with_the_most_spin_Å": 3.16, "neighbours": "4 N at 1.91 to 1.96 Å", "spin_on_each_atom": {"HSE06": 0.013, "DD-PBE0": 0.014, "r²SCAN": 0.015, "PBEsol": 0.019, "PBEsol on the mesh": 0.02}, "spin_in_its_sphere_in_HSE06": {"s": 0.002, "p": 0.008, "d": 0.005}, "isotropic_a_MHz": {"HSE06": 8.51, "DD-PBE0": 9.43, "r²SCAN": 10.2, "PBEsol": 13.0, "PBEsol on the mesh": 13.6}, "axial_b_MHz": {"HSE06": 1.35, "DD-PBE0": 1.43, "r²SCAN": 1.46, "PBEsol": 1.71, "PBEsol on the mesh": 1.7}, "principal_values_in_HSE06_MHz": [11.2, 7.52, 6.81], "axis_of_b_in_HSE06": "0.05 0.93 0.35", "quadrupole_coupling_eQVzz/h_MHz": {"HSE06": -9.78, "DD-PBE0": -9.48, "r²SCAN": -9.14, "PBEsol": -8.31, "PBEsol on the mesh": -8.35}, "η_in_HSE06": 0.33}, {"nucleus": "⁶⁹Ga", "count": 1, "place_Å": "0.81 -0.46 -3.87", "from_the_nearest_atom_with_the_most_spin_Å": 3.18, "neighbours": "4 N at 1.94 to 1.95 Å", "spin_on_each_atom": {"HSE06": 0.008, "DD-PBE0": 0.009, "r²SCAN": 0.009, "PBEsol": 0.013, "PBEsol on the mesh": 0.013}, "spin_in_its_sphere_in_HSE06": {"s": 0.002, "p": 0.004, "d": 0.003}, "isotropic_a_MHz": {"HSE06": 6.45, "DD-PBE0": 7.24, "r²SCAN": 7.85, "PBEsol": 10.6, "PBEsol on the mesh": 10.9}, "axial_b_MHz": {"HSE06": 0.91, "DD-PBE0": 0.95, "r²SCAN": 0.95, "PBEsol": 1.1, "PBEsol on the mesh": 1.09}, "principal_values_in_HSE06_MHz": [8.26, 5.93, 5.15], "axis_of_b_in_HSE06": "-0.10 0.06 0.99", "quadrupole_coupling_eQVzz/h_MHz": {"HSE06": -1.37, "DD-PBE0": -1.35, "r²SCAN": -1.29, "PBEsol": -1.43, "PBEsol on the mesh": -1.41}, "η_in_HSE06": 0.28}, {"nucleus": "⁶⁹Ga", "count": 2, "place_Å": "2.41 0.46 -1.27", "from_the_nearest_atom_with_the_most_spin_Å": 3.21, "neighbours": "4 N at 1.91 to 1.96 Å", "spin_on_each_atom": {"HSE06": 0.008, "DD-PBE0": 0.009, "r²SCAN": 0.01, "PBEsol": 0.013, "PBEsol on the mesh": 0.013}, "spin_in_its_sphere_in_HSE06": {"s": 0.002, "p": 0.004, "d": 0.003}, "isotropic_a_MHz": {"HSE06": 6.54, "DD-PBE0": 7.3, "r²SCAN": 7.77, "PBEsol": 10.3, "PBEsol on the mesh": 11.1}, "axial_b_MHz": {"HSE06": 0.86, "DD-PBE0": 0.91, "r²SCAN": 0.91, "PBEsol": 1.06, "PBEsol on the mesh": 1.05}, "principal_values_in_HSE06_MHz": [8.26, 6.04, 5.31], "axis_of_b_in_HSE06": "0.89 0.37 0.28", "quadrupole_coupling_eQVzz/h_MHz": {"HSE06": -11.1, "DD-PBE0": -11.0, "r²SCAN": -10.7, "PBEsol": -10.7, "PBEsol on the mesh": -10.6}, "η_in_HSE06": 0.05}, {"nucleus": "⁶⁹Ga", "count": 2, "place_Å": "-0.79 2.30 -3.88", "from_the_nearest_atom_with_the_most_spin_Å": 3.19, "neighbours": "4 N at 1.94 to 1.95 Å", "spin_on_each_atom": {"HSE06": 0.008, "DD-PBE0": 0.009, "r²SCAN": 0.009, "PBEsol": 0.013, "PBEsol on the mesh": 0.013}, "spin_in_its_sphere_in_HSE06": {"s": 0.002, "p": 0.004, "d": 0.003}, "isotropic_a_MHz": {"HSE06": 6.45, "DD-PBE0": 7.21, "r²SCAN": 7.73, "PBEsol": 10.4, "PBEsol on the mesh": 10.5}, "axial_b_MHz": {"HSE06": 0.9, "DD-PBE0": 0.95, "r²SCAN": 0.94, "PBEsol": 1.11, "PBEsol on the mesh": 1.11}, "principal_values_in_HSE06_MHz": [8.25, 5.94, 5.16], "axis_of_b_in_HSE06": "0.00 -0.11 0.99", "quadrupole_coupling_eQVzz/h_MHz": {"HSE06": 1.42, "DD-PBE0": 1.52, "r²SCAN": 1.69, "PBEsol": 1.95, "PBEsol on the mesh": 2.0}, "η_in_HSE06": 0.25}, {"nucleus": "¹⁴N", "count": 2, "place_Å": "-0.79 2.33 -1.94", "from_the_nearest_atom_with_the_most_spin_Å": 1.98, "neighbours": "3 Ga at 1.94 Å and 1 Fe at 1.98 Å", "spin_on_each_atom": {"HSE06": 0.155, "DD-PBE0": 0.164, "r²SCAN": 0.175, "PBEsol": 0.19, "PBEsol on the mesh": 0.188}, "spin_in_its_sphere_in_HSE06": {"s": 0.009, "p": 0.094}, "isotropic_a_MHz": {"HSE06": 4.89, "DD-PBE0": 4.79, "r²SCAN": 6.13, "PBEsol": 4.33, "PBEsol on the mesh": 4.36}, "core's_part_of_a_in_HSE06_MHz": -1.43, "axial_b_MHz": {"HSE06": 1.0, "DD-PBE0": 1.02, "r²SCAN": 1.06, "PBEsol": 1.0, "PBEsol on the mesh": 1.0}, "principal_values_in_HSE06_MHz": [6.88, 3.98, 3.8], "axis_of_b_in_HSE06": "0.01 0.94 -0.35", "quadrupole_coupling_eQVzz/h_MHz": {"HSE06": -0.88, "DD-PBE0": -0.85, "r²SCAN": -0.84, "PBEsol": -0.8, "PBEsol on the mesh": -0.8}, "η_in_HSE06": 0.03}, {"nucleus": "¹⁴N", "count": 1, "place_Å": "-0.88 0.51 0.63", "from_the_nearest_atom_with_the_most_spin_Å": 1.92, "neighbours": "2 Ga at 1.91 Å, 1 Fe at 1.92 Å and 1 Mg at 2.04 Å", "spin_on_each_atom": {"HSE06": 0.211, "DD-PBE0": 0.223, "r²SCAN": 0.236, "PBEsol": 0.26, "PBEsol on the mesh": 0.259}, "spin_in_its_sphere_in_HSE06": {"s": 0.01, "p": 0.131}, "isotropic_a_MHz": {"HSE06": 5.19, "DD-PBE0": 5.03, "r²SCAN": 6.63, "PBEsol": 4.46, "PBEsol on the mesh": 4.52}, "core's_part_of_a_in_HSE06_MHz": -2.0, "axial_b_MHz": {"HSE06": 0.83, "DD-PBE0": 0.83, "r²SCAN": 0.85, "PBEsol": 0.76, "PBEsol on the mesh": 0.76}, "principal_values_in_HSE06_MHz": [6.85, 4.93, 3.8], "axis_of_b_in_HSE06": "0.17 -0.10 0.98", "quadrupole_coupling_eQVzz/h_MHz": {"HSE06": -1.43, "DD-PBE0": -1.42, "r²SCAN": -1.44, "PBEsol": -1.35, "PBEsol on the mesh": -1.35}, "η_in_HSE06": 0.69}], "agreement_between_methods": {"about": "Each is against HSE06. The overlap is 1 − Σ|s − s′|/Σ(|s| + |s′|) over all atoms, and is 1 where their spins are the same. The counts and the mean are over the shells above that have a principal value of 5 MHz or more in HSE06, and the mean is of the changes' sizes, in the principal value whose axis lies nearest to that of HSE06's largest.", "DD-PBE0": {"overlap_of_the_atoms'_spins": 0.99, "shells_with_the_same_sign_of_a": "7 of 7", "same_strongest_shell": true, "mean_change_in_the_largest_principal_value_percent": 7}, "r²SCAN": {"overlap_of_the_atoms'_spins": 0.97, "shells_with_the_same_sign_of_a": "7 of 7", "same_strongest_shell": false, "mean_change_in_the_largest_principal_value_percent": 20}, "PBEsol": {"overlap_of_the_atoms'_spins": 0.94, "shells_with_the_same_sign_of_a": "7 of 7", "same_strongest_shell": false, "mean_change_in_the_largest_principal_value_percent": 36}}, "host_crystal": {"space_group": "P6_3mc", "primitive_cell_Å": ["3.1839 0.0000 0.0000", "-1.5920 2.7574 0.0000", "0.0000 0.0000 5.1846"], "supercell_matrix": [[3, -1, 1], [-2, -3, 2], [1, -2, -2]], "nearest_image_Å": 12.6}, "run_times": ["a rough start in PBEsol or PBEsol+U, an HSE06 relaxation, and the couplings in HSE06 and then in the three other methods, and in PBEsol on a mesh, in VASP (156 atoms): 6,524 s on 32 vCPUs (AMD EPYC)."]}